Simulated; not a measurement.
{"formula": "AgInSe2", "space_group": "I-42d", "property": "the electronic and static permittivities, Born charges and optical vibrations at Γ", "method": {"name": "the dielectric response, starting from the crystal as relaxed in r²SCAN0", "program": "our DFT code", "as_run": ["Our DFT code calculated the response to a field and the vibrations at Γ by perturbation theory in r²SCAN0, for the relaxed crystal. The force constants come from a coarser k-mesh than usual, and are corrected by the change that r²SCAN shows between the two."], "in_general": "Perturbation theory gives the electronic permittivity and, except in most magnets, the Born charges. Where it can't take the ground state's functional, another stands in. Harmonic vibrations give the ions' part. Against measurements, r²SCAN's electronic permittivity was typically 5% off (HSE06's 2%), at worst 31% high or 66% low, and the top frequency 3%. Across 120 crystals, r²SCAN's static permittivity was typically 4% off below 20, and 21% above. Our DFT code gives the electrons' response and force constants. A repeat uses VASP. Our own scripts take slopes where runs give only forces or Berry phases, impose symmetry and sum rules, find the modes, and apply Gonze and Lee's formulas."}, "notes": ["Our DFT code calculated the response to a field and the vibrations at Γ by perturbation theory in r²SCAN0, for the relaxed crystal. The force constants come from a coarser k-mesh than usual, and are corrected by the change that r²SCAN shows between the two."], "caution": "Some of these results are doubtful; see the notes after them.", "structure": {"cell": {"a": 6.145, "c": 11.788}, "sites": [["Ag", "4a", 0, 0, 0], ["In", "4b", 0, 0, 0.5], ["Se", "8d", 0.2613, 0.25, 0.125]], "relaxed_in": "r²SCAN0", "starting_structure": "a measured one from the Crystallography Open Database"}, "values": {"electronic_permittivity": null, "static_permittivity": null, "refractive_index": null, "birefringence": null, "lowest_optical_vibration_at_Γ_in_cm⁻¹": null, "highest_vibration_at_Γ_without_the_longitudinal_shift_in_cm⁻¹": null, "highest_vibration_at_Γ_with_the_longitudinal_shift_in_cm⁻¹": null}, "notes_on_the_results": {"notes": ["This tool's values are printed only as calculated, and are too unsure to count as results. The response to a field didn't converge with the k-points of our usual mesh, nor with those of a finer one.", "Electronic permittivity ε∞, with the ions held: 6.25 in the plane of a and b and 6.23 along c, with a mean of 6.25. Well below the gap and above the vibrations, the mean gives a refractive index of 2.499, and the birefringence is 0.004, with the lower index for a field along c.", "Born charges in e, as means over directions: Ag +1.24, In +2.87, Se −2.06 (principal values −2.77, −1.86 and −1.54).", "Static permittivity, with the ions free and the cell held: 8.93 in the plane of a and b and 9.40 along c, with a mean of 9.09. Of the 2.84 that the ions add to the mean, 0.86 comes from the vibration at 203 cm⁻¹ (kinetic energy 50% In and 50% Se), 0.63 from that at 141 cm⁻¹ (69% Se and 23% Ag) and 0.40 from that at 149 cm⁻¹ (71% Se and 27% Ag). The lowest vibration that adds 0.1 or more is at 111 cm⁻¹ (52% Ag, 30% In and 18% Se), and adds 0.29. The polar vibrations' mean frequency, weighted by what each adds and taken over inverse squares, is 162 cm⁻¹. That leaves out those under 111 cm⁻¹, which together add only 0.06.", "Optical vibrations at Γ, without the longitudinal shift, in cm⁻¹: 29* (×2), 48*, 53, 66* (×2), 111* (×2), 130, 141*, 147, 149* (×2), 170, 201, 203* (×2), 208, 216*, 218* (×2). Those marked * are infrared-active. The lowest one's kinetic energy is 66% Ag and 27% Se, and the highest one's 70% Se and 30% In. With the field that a long polar wave brings, the highest frequency in any direction is 240 cm⁻¹, and that vibration's kinetic energy is 64% Se and 35% In."], "on_the_method": {"caveats": ["This tool's values are printed only as calculated, and are too unsure to count as results."]}}, "run_times": {"this_calculation": ["Our DFT code, r²SCAN0 DFPT Γ-point phonons with their ground state (8 atoms, 3×3×3 k-mesh): 8.0 min on 16 vCPUs (AMD EPYC).", "Our DFT code, r²SCAN DFPT Γ-point phonons with their ground state (8 atoms, 3×3×3 k-mesh): 2.3 min on 4 vCPUs (AMD EPYC).", "Our DFT code, r²SCAN DFPT Γ-point phonons with their ground state (8 atoms, 200 k-points): 2.4 min on 16 vCPUs (AMD EPYC).", "Our DFT code, r²SCAN0 single point (8 atoms, 32 k-points): 28 s on 16 vCPUs (AMD EPYC).", "Our DFT code, r²SCAN0 DFPT permittivity and Born charges with their ground state (8 atoms, 32 k-points): 4.4 min on 16 vCPUs (AMD EPYC).", "Our DFT code, r²SCAN0 DFPT permittivity and Born charges with their ground state (8 atoms, 147 k-points): 69 min on 32 vCPUs (Intel Xeon).", "Together these used 41 vCPU-hours."]}}